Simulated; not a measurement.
{"formula": "TlAgMnI4", "space_group": "I-4", "property": "magnetic ordering temperature, exchange couplings and magnons", "method": {"name": "r²SCAN+U+rVV10 (U = 1.7 eV on Mn) fit to collinear orders' energies, with a classical Monte Carlo", "program": "The DFT code and UppASD 6.0.2", "known_error": "On oxides and fluorides with a U it was mostly too low, and came within a quarter of the measured ordering temperature for 7 of 9 in our first test but only 1 of 11 in a second, where it gave 0.1 to 2 times the measured one, and it was far too high for a ferromagnetic iodide."}, "notes": ["The couplings are from the energies of collinear orders, with the relaxed crystal held. 12 runs were made, in cells of up to 28 atoms. The k-meshes have 8 to 27 points.", "The magnons are from linear spin-wave theory without anisotropy.", "The Curie–Weiss temperature is much rougher than an ordering temperature, and can have the wrong sign where couplings compete.", "A coupling's neighbours are the number of such pairs that an atom of its first site has, on average.", "With the same couplings, quantum spins S would have mean-field and Curie–Weiss temperatures (S + 1)/S times as large as these classical ones.", "With a U the couplings and magnons may still be too strong. Classical spins order too low, which can hide that in the temperature.", "The values leave out spin–orbit coupling.", "The remaining notes are on the crystal's structure and ground state.", "In our tests on five chlorides and bromides, the gap in r²SCAN with a U was up to 1.5 eV too narrow.", "With spin–orbit coupling a gap in r²SCAN+U+rVV10 is usually too narrow, so it needn't be nearer the real one than the gap without.", "r²SCAN+U+rVV10 can choose the wrong magnetic order, or give one to a crystal that really has none."], "caution": "Some of these results are doubtful; see the notes after them.", "structure": {"cell": {"a": 7.822, "c": 8.742}, "sites": [["Tl", "2a", 0, 0, 0], ["Ag", "2b", 0, 0, 0.5], ["Mn", "2c", 0, 0.5, 0.25], ["I", "8g", 0.2064, 0.2269, 0.331]], "relaxed_in": "r²SCAN+U+rVV10 (U = 1.7 eV on Mn)", "starting_structure": "a calculated one from the Alexandria database"}, "values": {"neel_temperature_K": 1.2, "mean_field_temperature_K": 2.4, "curie_weiss_temperature_K": -6.5, "model_keeps_the_order": true, "magnon_bandwidth_meV": 0.45, "fastest_magnon_speed_km_per_s": 0.3, "slowest_magnon_speed_km_per_s": 0.09, "mean_spins_with_what_they_induce_μB": {"Mn": 5.0}, "chief_couplings": [{"pair": "Mn–Mn", "distance_Å": 7.05, "neighbours": 8, "spins": "opposed", "J_meV": -0.14}, {"pair": "Mn–Mn", "distance_Å": 7.82, "neighbours": 4, "spins": "parallel", "J_meV": -0.13}, {"pair": "Mn–Mn", "distance_Å": 8.74, "neighbours": 2, "spins": "parallel", "J_meV": -0.01}]}, "ground_state": {"method": "r²SCAN+U+rVV10", "program": "dft", "energy_above_hull_meV_per_atom": 73, "magnetic_order": "antiferromagnetic"}, "notes_on_the_results": {"notes": ["They are fitted to E = −Σ J e·e over pairs of unit vectors, so a positive J favours parallel spins. There are 3 couplings, out to 8.7 Å, which take in those of longer bonds. The fit misses the energies by 0.01 meV per spin, where those energies span 1.2 meV per spin.", "All of one atom's couplings add up to: Mn +0.62 meV. In such a sum each counts as positive where it favours this order. In the model, parallel spins lie 1.2 meV per spin above this order, with the structure held.", "In the model this order is stable against every small turn, so no spiral, canting or other order lies lower.", "Couplings that oppose this order cancel 46% of those that favour it. The Monte Carlo's figure is sensitive to errors in that share.", "The remaining notes are on the crystal's structure and ground state.", "The crystal's relaxation moved far from the starting structure.", "The spins lie 7.0 Å or more apart and hardly couple, so they would be paramagnetic at all but the lowest temperatures."]}, "run_times": {"this_property": ["r²SCAN+U+rVV10 single point, 4 runs (14 atoms, spin-polarised): from 44 s (3×3×3 k-mesh) to 54 s (18 k-points) on 4 vCPUs (Intel Xeon), summing to 3.3 min.", "r²SCAN+U+rVV10 single point, 8 runs (spin-polarised): from 14 s (28 atoms, 2×2×2 k-mesh) to 36 s (28 atoms, 9 k-points) on 16 vCPUs (Intel Xeon), summing to 3.4 min.", "UppASD, classical Heisenberg Monte Carlo temperature scan with the model's ground state and spin waves (2 spins and 14 couplings per cell, supercells of some thousands of spins): 24 s on 16 vCPUs (AMD EPYC).", "Together these used 74 vCPU-minutes."]}}